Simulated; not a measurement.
{"formula": "Ag4Au5Sn", "space_group": "P4/mmm", "property": "optical response and colour of a metal", "method": {"name": "r²SCAN", "program": "dft", "known_error": "In our tests on 21 metals, its reflectance near 633 nm missed the measured one by 4 percentage points in the median, but by 19 to 28 in copper, TiN and AuAl₂, and in an earlier test by 38 in VN."}, "notes": ["The spectrum is that of independent particles, without local fields or spin–orbit coupling. The free electrons' damping isn't calculated, but taken as 0.1 eV. The transitions between bands are smeared by 0.1 eV, and their lifetimes, which would smooth peaks and dips, are left out.", "A reflectance is a flat surface's at normal incidence, and the colour is that of its mirror reflection in daylight. They and ε are means over polarisations. The film is free-standing and has that mean ε, and the sunlight is AM1.5G. The sphere is far smaller than the wavelength, and a value for a range is a mean over photon energy.", "r²SCAN puts the filled d bands of Ag and Au too high, so any transitions from them begin too low, in a true metal by some tenths of an eV.", "The lowest plasmon is taken as the first energy at which ε₁ rises through zero with an ε₂ under 2, or under 5 if that zero is sharp."], "structure": {"cell": {"a": 3.552, "c": 14.538}, "sites": [["Ag", "2g", 0, 0, 0.098], ["Ag", "2g", 0, 0, 0.2934], ["Au", "1c", 0.5, 0.5, 0], ["Au", "2h", 0.5, 0.5, 0.195], ["Au", "2h", 0.5, 0.5, 0.3922], ["Sn", "1b", 0, 0, 0.5]], "relaxed_in": "r²SCAN", "starting_structure": "a calculated one from the Alexandria database"}, "values": {"unscreened_plasma_energy_of_free_electrons_eV": 6.84, "least_unscreened_plasma_energy_over_polarisations_eV": 6.65, "polarisation_of_plasmon_and_onset": "none, as they are those of the mean ε", "lowest_plasmon_eV": null, "interband_onset_eV": null, "reflectance_percent": {"450 nm": 64, "550 nm": 74, "633 nm": 79, "650 nm": 80}, "permittivity_at_633_nm": {"ε1": -18, "ε2": 11}, "interband_ε2": {"0.5 eV": 107, "0.75 eV": 54, "1 eV": 31, "1.25 eV": 33, "1.5 eV": 18, "2 eV": 10, "3 eV": 6.7, "5 eV": 4.2}, "plasmonic_quality_−ε1/ε2_at_633_nm": 1.6, "colour_CIELAB": {"L*": 89, "a*": 1, "b*": 8, "C*": 8}, "sunlight_absorbed_by_an_opaque_piece_percent": 22, "daylight_through_a_10_nm_film_percent": 33, "width_of_hyperbolic_range_eV": 0.0, "absorption_of_a_small_sphere_in_water_um2_per_um3": {"400 to 700 nm": 22, "700 to 1350 nm": 2.2}, "mean_interband_ε2_from_800_to_2500_nm": 42}, "ground_state": {"method": "r²SCAN", "program": "dft", "energy_above_hull_meV_per_atom": 58, "magnetic_order": "none"}, "notes_on_the_results": {"notes": ["The free electrons' plasma energy is 6.84 eV (6.7 across c and 7.2 along c). The mean ε₁ first rises through zero at 7.48 eV, but with an ε₂ of 2.9 that is too damped to count as a plasmon. With such a loss a zero counts only if its width is under a fifth of its energy, and this one's width is more than that energy. The mean ε has no plasmon up to 22 eV.", "The mean ε₂ of the transitions between bands is already over 1 at 0.3 eV, the lowest energy that is looked at, so no onset is given.", "At 633 nm, depending on the polarisation, it reflects 80% across c and 77% along c, a contrast of 3 points.", "The absorption of a small sphere of it in water has no strong, clear peak between 0.5 and 5 eV, but rises to 95 μm² per μm³ by 5 eV. The sphere's plasmon needs ε₁ near −3.5 and a small ε₂.", "From 7.46 eV to 7.88 eV, ε₁ is negative for one polarisation and positive for another. But to count as hyperbolic it has to be larger in size than ε₂ in both, and no such range is 0.05 eV wide. Within that stretch it comes nearest at 7.76 eV, where ε is −0.02 + 2.8i across c and 0.18 + 3.0i along c."]}, "run_times": {"this_property": ["r²SCAN single point with independent-particle optics (10 atoms, 324 k-points, 162-point k-mesh for the optics, 149 bands, k·p interpolation between the k-points): 2.0 min on 4 vCPUs (AMD EPYC)."]}}